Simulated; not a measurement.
{"formula": "HfMn3Rh4", "space_group": "Im-3m", "property": "magnetocrystalline anisotropy and orbital moments", "method": {"name": "r²SCAN with spin–orbit coupling, by second variation with a local stand-in for r²SCAN's exchange–correlation kernel in the spins' response", "program": "dft", "known_error": "We haven't tested its orbital moments against measurements."}, "notes": ["These values belong to the calculated collinear order, which may well not be the real one, and another order would have others.", "Orbital moments are means over a site's atoms, within atomic spheres, in second variation, and positive where parallel to the atom's spin.", "The finest k-mesh has 343 points, with 75 empty bands and a smearing of 0.1 eV.", "The remaining notes are on the crystal's structure and ground state.", "r²SCAN can give a metal moments that are too large, or that the real one lacks, and can choose the wrong order.", "r²SCAN's large moments on Mn made several metals' volumes over 5% too large in our tests."], "caution": "The crystal's structure or ground state is in some doubt; see the notes after the results.", "values": {"anisotropy_constant_MJ_per_m3": null, "spin_magnetisation_T": 1.33, "orbital_moments_μB": {"spins along a": {"Hf": -0.015, "Mn": 0.01, "Rh": 0.016}}}, "structure": {"cell": {"a": 6.187}, "sites": [["Hf", "2a", 0, 0, 0], ["Mn", "6b", 0, 0.5, 0.5], ["Rh", "8c", 0.25, 0.25, 0.25]], "relaxed_in": "r²SCAN", "starting_structure": "a calculated one from the Alexandria database"}, "ground_state": {"method": "r²SCAN", "program": "dft", "energy_above_hull_meV_per_atom": 9, "magnetic_order": "ferromagnetic"}, "notes_on_the_results": {"notes": ["Spin–orbit coupling is added to the collinear state by second variation. In r²SCAN the spin moments within atomic spheres are Hf −0.18, Mn 3.94, Rh 0.52 μB.", "The crystal and its order are cubic, so to second order in the coupling no direction is favoured. The fourth-order constant that is left isn't calculated. In a metal it is usually some hundredths of a MJ/m³, but can be much more where an atom has a large orbital moment.", "The remaining notes are on the crystal's structure and ground state.", "The crystal lies 9 meV per atom above another structure of this formula, one from our own calculations in space group Cmmm."]}, "run_times": {"this_property": ["r²SCAN single point with force-theorem magnetic anisotropy (8 atoms, 7×7×7 k-mesh, spin-polarised): 31 s on 4 vCPUs (AMD EPYC)."]}}